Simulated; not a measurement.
{"formula": "Ti2NbPd9", "space_group": "P4/mmm", "property": "relaxed structure and formation energy", "method": {"name": "r²SCAN", "program": "dft", "known_error": "On alloys and other crystals with few anions or none in our tests, it missed measured formation enthalpies by 0.05 eV per atom and volumes by 1.5% on average. Its competing phases and elements may have used any of our builds. Put on one zero, their energies agreed within 0.13 meV per atom in nine of ten, but about one magnetic run in fifty ended in another state."}, "notes": ["A learned potential took the relaxation's first steps, and DFT finished it. No distortion of lower symmetry was looked for, except any that an order of spins or orbitals brings, so the crystal may be unstable against one.", "The hull is built from a list of measured and predicted phases of these elements, in the same method. Most of those were relaxed by a learned potential and then loosely by DFT, which in a few left the potential's cell as it was.", "In our tests the cohesive energies of 22 transition metals missed by 0.4 eV per atom on average, and a compound carries its elements' errors in proportion.", "The states at the Fermi level are averaged over about 0.1 eV.", "A label such as Pd1 counts that element's sites, in the structure's order.", "The formation energy is relative to ω-Ti (lower in r²SCAN than its usual form), bcc Nb and fcc Pd (ferromagnetic in r²SCAN, unlike the real metal; the moments lower that metal by about 10 meV per Pd atom).", "Our list of phases has no other structure of this formula, so none was compared."], "caution": "Some of these results are doubtful; see the notes after them.", "values": {"formation_energy_eV_per_atom": -0.533, "energy_above_hull_meV_per_atom": 53, "cohesive_energy_eV_per_atom": 4.93, "band_gap_eV": 0.0, "states_at_fermi_level_per_eV_per_atom": 0.68, "unenhanced_sommerfeld_coefficient_mJ_per_K2_per_mol_of_atoms": 1.61, "density_g_per_cm3": 10.59, "volume_Å3_per_atom": 14.97, "magnetic_order": "antiferromagnetic", "kind_of_order_is_decided_in_this_method": true, "net_moment_μB_per_formula_unit": 0.0, "dimensions_of_bonding": 3, "is_polar": false, "nearest_neighbours_Å": {"Ti–Pd": 2.73, "Pd–Pd": 2.76, "Nb–Pd": 2.77}, "neighbours": {"Ti": "12 Pd (4 at 2.73, 4 at 2.77 and 4 at 2.79 Å) [cuboctahedron]", "Nb": "12 Pd (4 at 2.77 and 8 at 2.78 Å) [cuboctahedron]", "Pd1": "4 Nb at 2.77 Å and 8 Pd at 2.78 Å [cuboctahedron]", "Pd2": "4 Ti at 2.73 Å and 8 Pd (4 at 2.76 and 4 at 2.77 Å) [cuboctahedron]", "Pd3": "8 Pd at 2.76 Å and 4 Ti at 2.77 Å [cuboctahedron]", "Pd4": "8 Pd (2 at 2.76, 4 at 2.77 and 2 at 2.78 Å), 2 Nb at 2.78 Å and 2 Ti at 2.79 Å [cuboctahedron]"}, "shortest_distances_of_other_pairs_Å": {"Ti–Ti": 3.82, "Nb–Nb": 3.91, "Ti–Nb": 3.96}, "lowest_mixture_of_other_formulas": [{"formula": "TiPd3", "space_group": "P6_3/mmc", "share_of_atoms": 0.667, "formation_energy_eV_per_atom": -0.658, "structure_is_from": "the Materials Project"}, {"formula": "NbPd3", "space_group": "Pmmn", "share_of_atoms": 0.333, "formation_energy_eV_per_atom": -0.442, "structure_is_from": "the Materials Project"}], "energy_above_that_mixture_meV_per_atom": 53}, "structure": {"cell": {"a": 3.913, "c": 11.732}, "sites": [["Ti", "2g", 0, 0, 0.3373], ["Nb", "1a", 0, 0, 0], ["Pd", "1c", 0.5, 0.5, 0], ["Pd", "2e", 0, 0.5, 0.5], ["Pd", "2h", 0.5, 0.5, 0.3336], ["Pd", "4i", 0, 0.5, 0.168]], "relaxed_in": "r²SCAN", "before_relaxation": {"source": "a calculated one from the Alexandria database", "space_group": "P4/mmm", "cell": {"a": 3.948, "c": 11.84}, "sites": [["Ti", "2g", 0, 0, 0.3371], ["Nb", "1a", 0, 0, 0], ["Pd", "1c", 0.5, 0.5, 0], ["Pd", "2e", 0, 0.5, 0.5], ["Pd", "2h", 0.5, 0.5, 0.3338], ["Pd", "4i", 0, 0.5, 0.1683]]}}, "notes_on_the_results": {"notes": ["DFT often gives a metal weak moments that the real one lacks, so this one's may not be real."]}, "run_times": {"relaxation_and_ground_state": ["The learned potential PET-MAD, first guess at the structure, which DFT may not use (12 atoms): 9 s on 4 vCPUs (AMD EPYC).", "r²SCAN single point, 5 runs (12 atoms): from 10 s (256 k-points, light settings) to 42 s (256 k-points, spin-polarised, light settings) on 4 vCPUs (Intel Xeon), summing to 2.0 min.", "r²SCAN single point, 12 runs (spin-polarised): from 7 s (12 atoms, 486 k-points) to 44 s (24 atoms, 128 k-points, light settings) on 16 vCPUs, summing to 4.4 min.", "r²SCAN relaxation, 2 runs (12 atoms, 196 k-points, spin-polarised, 5 steps): 12 to 21 s each on 16 vCPUs (Intel Xeon).", "r²SCAN single point with band energies (24 atoms, 243 k-points, bands at 65 k-points, spin-polarised): 30 s on 16 vCPUs (AMD EPYC).", "Together these used 95 vCPU-minutes."]}}